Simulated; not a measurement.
{"material": "amorphous Zr₀.₈Sc₀.₂O₁.₉ on GaN", "family": "amorphous insulators on GaN and silicon carbide", "design": {"channel": "GaN", "host": "Zr", "guest": "Sc", "share": 0.2, "nitrogen": 0}, "what": "one periodic stack of amorphous Zr₀.₈Sc₀.₂O₁.₉ and GaN(0001), with two interfaces", "formula": "Ga120Sc8Zr32H18N120O85", "method": "Quenched from the melt with the learned potential PET-MAD, and partly relaxed in r²SCAN with the channel's inner planes held. The barriers use this stack's line-up, HSE06 edges for the channel, and dielectric-dependent PBE0 edges for the vibrating glass. The channel is two mirrored halves, whose backs are capped with hydrogen and face each other across a gap.", "check_against_measurements": {"summary": "Barriers for holes were compared with 18 photoemission values from three groups, mostly of simple oxides on GaN. A change of insulator within one group's values was 0.63 eV off, against 1.03 eV for predicting no change, but among the metal oxides alone it was hardly better than predicting no change. Barriers for electrons failed the same check (1.6 eV off, no better than no change), and oxynitrides, the interface's own dipole and the other properties are unchecked.", "properties": {"barrier for holes": {"bar": "missed, with an error in a change of 0.63 eV, where 0.5 was allowed and predicting no change gives 1.03", "least_change_taken_as_resolved": "0.65 eV"}}, "failed": {"barrier for electrons": "an error in a change of 1.63 eV, against a bar of 0.50 and 1.60 for predicting no change"}}, "known_limit": "Against 12 measured cases on GaN and SiC, ten of this method's conduction edges were within about 0.8 eV, as often high as low. MgO's was about 3 eV too low, and that of an oxide of Al and Ti 1.5 eV too high. So a change in the barrier for electrons between insulators was no better than predicting none.", "caveats": ["By our own rule, a cell is partly crystallised if its cations' strongest Bragg peak is over half a perfect crystal's. Glassy ones have 0.15 to 0.4 of it, and some lie between.", "The hybrid's gaps of these glasses can miss those of real films by about 2 eV either way. Silica's is 9.9 eV against a measured 8.9 (Afanas'ev and Stesmans, 2000), and MgO's barriers on GaN are 2.3 eV for holes and 0.1 for electrons, against a measured 1.2 and 2.8 (Supardan and colleagues, 2019)."], "against_photoemission": "This very pair wasn't compared. In the check's ZrO₂ on GaN, the insulator's conduction edge over the channel's valence edge is 0.32 eV below one group's measured value, and the barrier for holes is 0.75 eV above one group's measured value. This design may miss by another amount.", "quench_ps": 13.8, "partly_crystallised": false, "strongest_bragg_peak_of_the_cations": 0.282, "barriers_ev": {"electrons": 1.495, "holes": 1.074}, "r2scan_gap_at_one_k_point_ev": 2.187, "largest_force_left_ev_angstrom": 0.091, "structure_from_learned_potential": {"lattice_angstrom": [[9.567, 5.524, 0.0], [-9.567, 5.524, 0.0], [0.0, 0.0, 47.099]], "sites_fractional": [["Ga", 0.999, 0.4997, 0.5962], ["Ga", 0.1625, 0.8301, 0.5966], ["Ga", 0.0005, 0.9999, 0.5983], ["Ga", 0.1679, 0.3318, 0.5964], ["Ga", 0.3278, 0.662, 0.5937], ["Ga", 0.3319, 0.1602, 0.5945], ["Ga", 0.5042, 0.5014, 0.5943], ["Ga", 0.6658, 0.829, 0.5956], ["Ga", 0.4983, 0.9938, 0.5939], ["Ga", 0.6617, 0.3224, 0.5972], ["Ga", 0.8329, 0.6633, 0.5943], ["Ga", 0.8351, 0.1632, 0.5968], ["N", 0.1618, 0.6644, 0.5815], ["N", 0.3304, 0.9939, 0.5818], ["N", 0.1668, 0.1651, 0.5825], ["N", 0.3342, 0.4969, 0.5819], ["N", 0.4992, 0.8273, 0.5815], ["N", 0.5004, 0.3306, 0.5824], ["N", 0.6679, 0.6657, 0.5812], ["N", 0.8321, 0.9962, 0.5831], ["N", 0.6673, 0.1605, 0.582], ["N", 0.8288, 0.4922, 0.5828], ["N", 0.9979, 0.8338, 0.5823], ["N", 0.0019, 0.3333, 0.5829], ["Ga", 0.1654, 0.6665, 0.5404], ["Ga", 0.3324, 0.9987, 0.5404], ["Ga", 0.1661, 0.1663, 0.541], ["Ga", 0.3331, 0.499, 0.5404], ["Ga", 0.5004, 0.8326, 0.5403], ["Ga", 0.5006, 0.3329, 0.5407], ["Ga", 0.667, 0.6669, 0.5401], ["Ga", 0.8336, 0.9997, 0.5413], ["Ga", 0.6674, 0.1663, 0.5407], ["Ga", 0.8326, 0.4984, 0.541], ["Ga", 0.0001, 0.8344, 0.541], ["Ga", 0.0004, 0.3335, 0.5411], ["N", 0.0, 0.5, 0.527], ["N", 0.1667, 0.8333, 0.527], ["N", 0.0, 0.0, 0.527], ["N", 0.1667, 0.3333, 0.527], ["N", 0.3333, 0.6667, 0.527], ["N", 0.3333, 0.1667, 0.527], ["N", 0.5, 0.5, 0.527], ["N", 0.6667, 0.8333, 0.527], ["N", 0.5, 0.0, 0.527], ["N", 0.6667, 0.3333, 0.527], ["N", 0.8333, 0.6667, 0.527], ["N", 0.8333, 0.1667, 0.527], ["Ga", 0.0, 0.5, 0.4854], ["Ga", 0.1667, 0.8333, 0.4854], ["Ga", 0.0, 0.0, 0.4854], ["Ga", 0.1667, 0.3333, 0.4854], ["Ga", 0.3333, 0.6667, 0.4854], ["Ga", 0.3333, 0.1667, 0.4854], ["Ga", 0.5, 0.5, 0.4854], ["Ga", 0.6667, 0.8333, 0.4854], ["Ga", 0.5, 0.0, 0.4854], ["Ga", 0.6667, 0.3333, 0.4854], ["Ga", 0.8333, 0.6667, 0.4854], ["Ga", 0.8333, 0.1667, 0.4854], ["N", 0.1667, 0.6667, 0.4718], ["N", 0.3333, 1.0, 0.4718], ["N", 0.1667, 0.1667, 0.4718], ["N", 0.3333, 0.5, 0.4718], ["N", 0.5, 0.8333, 0.4718], ["N", 0.5, 0.3333, 0.4718], ["N", 0.6667, 0.6667, 0.4718], ["N", 0.8333, 1.0, 0.4718], ["N", 0.6667, 0.1667, 0.4718], ["N", 0.8333, 0.5, 0.4718], ["N", 0.0, 0.8333, 0.4718], ["N", 1.0, 0.3333, 0.4718], ["Ga", 0.1667, 0.6667, 0.4303], ["Ga", 0.3333, 1.0, 0.4303], ["Ga", 0.1667, 0.1667, 0.4303], ["Ga", 0.3333, 0.5, 0.4303], ["Ga", 0.5, 0.8333, 0.4303], ["Ga", 0.5, 0.3333, 0.4303], ["Ga", 0.6667, 0.6667, 0.4303], ["Ga", 0.8333, 1.0, 0.4303], ["Ga", 0.6667, 0.1667, 0.4303], ["Ga", 0.8333, 0.5, 0.4303], ["Ga", 0.0, 0.8333, 0.4303], ["Ga", 1.0, 0.3333, 0.4303], ["N", 0.0, 0.5, 0.4167], ["N", 0.1667, 0.8333, 0.4167], ["N", 0.0, 0.0, 0.4167], ["N", 0.1667, 0.3333, 0.4167], ["N", 0.3333, 0.6667, 0.4167], ["N", 0.3333, 0.1667, 0.4167], ["N", 0.5, 0.5, 0.4167], ["N", 0.6667, 0.8333, 0.4167], ["N", 0.5, 0.0, 0.4167], ["N", 0.6667, 0.3333, 0.4167], ["N", 0.8333, 0.6667, 0.4167], ["N", 0.8333, 0.1667, 0.4167], ["Ga", 0.0, 0.5, 0.3751], ["Ga", 0.1667, 0.8333, 0.3751], ["Ga", 0.0, 0.0, 0.3751], ["Ga", 0.1667, 0.3333, 0.3751], ["Ga", 0.3333, 0.6667, 0.3751], ["Ga", 0.3333, 0.1667, 0.3751], ["Ga", 0.5, 0.5, 0.3751], ["Ga", 0.6667, 0.8333, 0.3751], ["Ga", 0.5, 0.0, 0.3751], ["Ga", 0.6667, 0.3333, 0.3751], ["Ga", 0.8333, 0.6667, 0.3751], ["Ga", 0.8333, 0.1667, 0.3751], ["N", 0.1667, 0.6667, 0.3616], ["N", 0.3333, 1.0, 0.3616], ["N", 0.1667, 0.1667, 0.3616], ["N", 0.3333, 0.5, 0.3616], ["N", 0.5, 0.8333, 0.3616], ["N", 0.5, 0.3333, 0.3616], ["N", 0.6667, 0.6667, 0.3616], ["N", 0.8333, 1.0, 0.3616], ["N", 0.6667, 0.1667, 0.3616], ["N", 0.8333, 0.5, 0.3616], ["N", 0.0, 0.8333, 0.3616], ["N", 1.0, 0.3333, 0.3616], ["H", 0.3333, 1.0, 0.3399], ["H", 0.1667, 0.1667, 0.3399], ["H", 0.3333, 0.5, 0.3399], ["H", 0.5, 0.8333, 0.3399], ["H", 0.6667, 0.6667, 0.3399], ["H", 0.6667, 0.1667, 0.3399], ["H", 0.8333, 0.5, 0.3399], ["H", 0.0, 0.8333, 0.3399], ["H", 1.0, 0.3333, 0.3399], ["Ga", 0.002, 0.4965, 0.9989], ["Ga", 0.1658, 0.8282, 0.0011], ["Ga", 0.0031, 0.9998, 0.0013], ["Ga", 0.167, 0.33, 0.0022], ["Ga", 0.3309, 0.6589, 0.0015], ["Ga", 0.3337, 0.1609, 0.0024], ["Ga", 0.4988, 0.495, 0.0012], ["Ga", 0.6686, 0.8302, 0.0015], ["Ga", 0.498, 0.9942, 0.0001], ["Ga", 0.6631, 0.324, 0.9982], ["Ga", 0.8336, 0.6644, 0.9989], ["Ga", 0.8339, 0.1642, 0.0007], ["N", 0.1649, 0.6604, 0.0144], ["N", 0.3322, 0.9937, 0.0145], ["N", 0.169, 0.1649, 0.0149], ["N", 0.3337, 0.4954, 0.0149], ["N", 0.4996, 0.8282, 0.0134], ["N", 0.5018, 0.329, 0.0137], ["N", 0.6681, 0.663, 0.014], ["N", 0.8345, 0.9983, 0.0142], ["N", 0.6649, 0.1609, 0.0136], ["N", 0.8316, 0.4942, 0.0115], ["N", 0.9981, 0.8303, 0.0137], ["N", 0.9999, 0.3313, 0.0139], ["Ga", 0.1661, 0.6655, 0.0554], ["Ga", 0.3332, 0.9988, 0.0556], ["Ga", 0.1669, 0.1664, 0.0559], ["Ga", 0.3337, 0.4996, 0.0558], ["Ga", 0.5, 0.8329, 0.0551], ["Ga", 0.501, 0.333, 0.0551], ["Ga", 0.6674, 0.6663, 0.0552], ["Ga", 0.8337, 0.0001, 0.0554], ["Ga", 0.6663, 0.1662, 0.0549], ["Ga", 0.833, 0.4991, 0.054], ["Ga", 0.9994, 0.8326, 0.0551], ["Ga", 0.9998, 0.3336, 0.0552], ["N", 0.0, 0.5, 0.0687], ["N", 0.1667, 0.8333, 0.0687], ["N", 0.0, 0.0, 0.0687], ["N", 0.1667, 0.3333, 0.0687], ["N", 0.3333, 0.6667, 0.0687], ["N", 0.3333, 0.1667, 0.0687], ["N", 0.5, 0.5, 0.0687], ["N", 0.6667, 0.8333, 0.0687], ["N", 0.5, 0.0, 0.0687], ["N", 0.6667, 0.3333, 0.0687], ["N", 0.8333, 0.6667, 0.0687], ["N", 0.8333, 0.1667, 0.0687], ["Ga", 0.0, 0.5, 0.1103], ["Ga", 0.1667, 0.8333, 0.1103], ["Ga", 0.0, 0.0, 0.1103], ["Ga", 0.1667, 0.3333, 0.1103], ["Ga", 0.3333, 0.6667, 0.1103], ["Ga", 0.3333, 0.1667, 0.1103], ["Ga", 0.5, 0.5, 0.1103], ["Ga", 0.6667, 0.8333, 0.1103], ["Ga", 0.5, 0.0, 0.1103], ["Ga", 0.6667, 0.3333, 0.1103], ["Ga", 0.8333, 0.6667, 0.1103], ["Ga", 0.8333, 0.1667, 0.1103], ["N", 0.1667, 0.6667, 0.1239], ["N", 0.3333, 1.0, 0.1239], ["N", 0.1667, 0.1667, 0.1239], ["N", 0.3333, 0.5, 0.1239], ["N", 0.5, 0.8333, 0.1239], ["N", 0.5, 0.3333, 0.1239], ["N", 0.6667, 0.6667, 0.1239], ["N", 0.8333, 1.0, 0.1239], ["N", 0.6667, 0.1667, 0.1239], ["N", 0.8333, 0.5, 0.1239], ["N", 0.0, 0.8333, 0.1239], ["N", 1.0, 0.3333, 0.1239], ["Ga", 0.1667, 0.6667, 0.1654], ["Ga", 0.3333, 1.0, 0.1654], ["Ga", 0.1667, 0.1667, 0.1654], ["Ga", 0.3333, 0.5, 0.1654], ["Ga", 0.5, 0.8333, 0.1654], ["Ga", 0.5, 0.3333, 0.1654], ["Ga", 0.6667, 0.6667, 0.1654], ["Ga", 0.8333, 1.0, 0.1654], ["Ga", 0.6667, 0.1667, 0.1654], ["Ga", 0.8333, 0.5, 0.1654], ["Ga", 0.0, 0.8333, 0.1654], ["Ga", 1.0, 0.3333, 0.1654], ["N", 0.0, 0.5, 0.179], ["N", 0.1667, 0.8333, 0.179], ["N", 0.0, 0.0, 0.179], ["N", 0.1667, 0.3333, 0.179], ["N", 0.3333, 0.6667, 0.179], ["N", 0.3333, 0.1667, 0.179], ["N", 0.5, 0.5, 0.179], ["N", 0.6667, 0.8333, 0.179], ["N", 0.5, 0.0, 0.179], ["N", 0.6667, 0.3333, 0.179], ["N", 0.8333, 0.6667, 0.179], ["N", 0.8333, 0.1667, 0.179], ["Ga", 0.0, 0.5, 0.2206], ["Ga", 0.1667, 0.8333, 0.2206], ["Ga", 0.0, 0.0, 0.2206], ["Ga", 0.1667, 0.3333, 0.2206], ["Ga", 0.3333, 0.6667, 0.2206], ["Ga", 0.3333, 0.1667, 0.2206], ["Ga", 0.5, 0.5, 0.2206], ["Ga", 0.6667, 0.8333, 0.2206], ["Ga", 0.5, 0.0, 0.2206], ["Ga", 0.6667, 0.3333, 0.2206], ["Ga", 0.8333, 0.6667, 0.2206], ["Ga", 0.8333, 0.1667, 0.2206], ["N", 0.1667, 0.6667, 0.2342], ["N", 0.3333, 1.0, 0.2342], ["N", 0.1667, 0.1667, 0.2342], ["N", 0.3333, 0.5, 0.2342], ["N", 0.5, 0.8333, 0.2342], ["N", 0.5, 0.3333, 0.2342], ["N", 0.6667, 0.6667, 0.2342], ["N", 0.8333, 1.0, 0.2342], ["N", 0.6667, 0.1667, 0.2342], ["N", 0.8333, 0.5, 0.2342], ["N", 0.0, 0.8333, 0.2342], ["N", 1.0, 0.3333, 0.2342], ["H", 0.3333, 1.0, 0.2558], ["H", 0.1667, 0.1667, 0.2558], ["H", 0.3333, 0.5, 0.2558], ["H", 0.5, 0.8333, 0.2558], ["H", 0.6667, 0.6667, 0.2558], ["H", 0.6667, 0.1667, 0.2558], ["H", 0.8333, 0.5, 0.2558], ["H", 0.0, 0.8333, 0.2558], ["H", 1.0, 0.3333, 0.2558], ["Zr", 0.4754, 0.0988, 0.6627], ["O", 0.3494, 0.1665, 0.634], ["O", 0.8503, 0.4763, 0.8465], ["O", 0.598, 0.8771, 0.8656], ["Zr", 0.0956, 0.8791, 0.7696], ["O", 0.9184, 0.6766, 0.7931], ["O", 0.9108, 0.8022, 0.746], ["O", 0.8378, 0.1639, 0.9615], ["O", 0.6371, 0.23, 0.9039], ["O", 0.6277, 0.1817, 0.8416], ["O", 0.4276, 0.1352, 0.7941], ["Sc", 0.4766, 0.7997, 0.6539], ["O", 0.7455, 0.2612, 0.7897], ["O", 0.3495, 0.1915, 0.91], ["Zr", 0.4697, 0.1323, 0.9337], ["O", 0.0288, 0.0839, 0.9113], ["Sc", 0.7549, 0.6134, 0.7656], ["O", 0.0092, 0.0375, 0.6361], ["Zr", 0.3677, 0.338, 0.6535], ["O", 0.4761, 0.9792, 0.961], ["O", 0.1923, 0.3474, 0.6365], ["O", 0.0449, 0.4706, 0.815], ["O", 0.0675, 0.8004, 0.8535], ["Sc", 0.2972, 0.8187, 0.7085], ["O", 0.0701, 0.819, 0.9053], ["Zr", 0.0039, 0.6696, 0.936], ["O", 0.525, 0.3377, 0.8589], ["O", 0.8184, 0.4878, 0.6801], ["O", 0.2485, 0.35, 0.8044], ["O", 0.1398, 0.7938, 0.9635], ["Zr", 0.4796, 0.6271, 0.7179], ["O", 0.1384, 0.6715, 0.6855], ["Zr", 0.3631, 0.7958, 0.7763], ["O", 0.4897, 0.9305, 0.6868], ["Zr", 0.9915, 0.2063, 0.8832], ["Zr", 0.8678, 0.9046, 0.7132], ["O", 0.3317, 0.15, 0.963], ["O", 0.9933, 0.5103, 0.6369], ["O", 0.1969, 0.7823, 0.7994], ["Zr", 0.8358, 0.3267, 0.6592], ["O", 0.8203, 0.6543, 0.6336], ["O", 0.8383, 0.0631, 0.6894], ["O", 0.6645, 0.2071, 0.6884], ["Zr", 0.0198, 0.1649, 0.6661], ["O", 0.2118, 0.6743, 0.9149], ["O", 0.5708, 0.4326, 0.7866], ["Zr", 0.5874, 0.6976, 0.8754], ["O", 0.4268, 0.9545, 0.9078], ["O", 0.4586, 0.2621, 0.6808], ["O", 0.3487, 0.4442, 0.739], ["Zr", 0.642, 0.388, 0.7036], ["O", 0.0024, 0.3537, 0.9122], ["Sc", 0.4132, 0.8031, 0.9352], ["O", 0.3172, 0.6377, 0.9625], ["O", 0.1297, 0.3273, 0.8542], ["Zr", 0.8445, 0.9959, 0.9385], ["O", 0.0121, 0.3505, 0.6789], ["Zr", 0.7326, 0.0679, 0.7763], ["Zr", 0.2671, 0.1408, 0.7117], ["Zr", 0.5776, 0.2606, 0.7672], ["O", 0.2432, 0.8461, 0.7476], ["O", 0.905, 0.1542, 0.8062], ["O", 0.2459, 0.3642, 0.9103], ["O", 0.8309, 0.1928, 0.8621], ["Zr", 0.2024, 0.1918, 0.9373], ["O", 0.385, 0.9789, 0.8573], ["Zr", 0.4262, 0.1527, 0.8352], ["O", 0.3566, 0.6211, 0.7954], ["O", 0.7808, 0.9871, 0.7434], ["O", 0.2323, 0.278, 0.6859], ["O", 0.0849, 0.9919, 0.8025], ["Zr", 0.6452, 0.6426, 0.9374], ["O", 0.1783, 0.058, 0.7482], ["Zr", 0.0917, 0.1521, 0.82], ["O", 0.648, 0.2798, 0.9589], ["Zr", 0.6131, 0.0586, 0.8746], ["O", 0.2614, 0.178, 0.8479], ["O", 0.8001, 0.8269, 0.9107], ["O", 0.5213, 0.5126, 0.6347], ["O", 0.5111, 0.5032, 0.9627], ["O", 0.0528, 0.0386, 0.6978], ["O", 0.8631, 0.1885, 0.6355], ["Sc", 0.6716, 0.0361, 0.71], ["O", 0.5939, 0.6482, 0.7565], ["Sc", 0.3608, 0.3409, 0.8755], ["O", 0.4111, 0.5416, 0.8572], ["O", 0.7762, 0.0933, 0.9105], ["Sc", 0.1764, 0.5272, 0.6626], ["O", 0.6339, 0.1199, 0.7454], ["O", 0.9746, 0.0384, 0.8568], ["O", 0.3009, 0.9974, 0.6917], ["Zr", 0.0252, 0.6484, 0.8235], ["O", 0.6451, 0.8036, 0.6359], ["O", 0.4815, 0.9693, 0.633], ["Zr", 0.6898, 0.677, 0.6608], ["O", 0.8752, 0.7625, 0.6836], ["O", 0.6896, 0.8336, 0.962], ["Sc", 0.7105, 0.4448, 0.8787], ["Zr", 0.8125, 0.2982, 0.9311], ["O", 0.769, 0.7129, 0.8599], ["O", 0.1774, 0.3342, 0.9627], ["Zr", 0.2388, 0.5102, 0.8305], ["Zr", 0.8464, 0.3035, 0.8263], ["O", 0.65, 0.2763, 0.6357], ["O", 0.3104, 0.6621, 0.6324], ["O", 0.0185, 0.0343, 0.9626], ["O", 0.1271, 0.817, 0.6347], ["O", 0.8475, 0.4905, 0.9134], ["Zr", 0.2311, 0.8125, 0.8786], ["O", 0.55, 0.9273, 0.7915], ["O", 0.0033, 0.4861, 0.9583], ["O", 0.4668, 0.2476, 0.733], ["O", 0.5729, 0.525, 0.692], ["O", 0.3681, 0.6269, 0.6831], ["Zr", 0.4183, 0.478, 0.7772], ["Zr", 0.9429, 0.8637, 0.8766], ["O", 0.5127, 0.7093, 0.9162], ["O", 0.7291, 0.451, 0.7423], ["O", 0.6027, 0.5329, 0.9006], ["O", 0.2091, 0.6585, 0.8533], ["Zr", 0.1836, 0.483, 0.9338], ["Zr", 0.9908, 0.6881, 0.6612], ["O", 0.6574, 0.7914, 0.6967], ["O", 0.4094, 0.7515, 0.7367], ["O", 0.8326, 0.6629, 0.9585]]}, "structure_after_r2scan": {"lattice_angstrom": [[9.567, 5.524, 0.0], [-9.567, 5.524, 0.0], [0.0, 0.0, 47.099]], "sites_fractional": [["Ga", 0.0021, 0.5063, 0.5962], ["Ga", 0.165, 0.8364, 0.5962], ["Ga", 0.0027, 0.0065, 0.598], ["Ga", 0.1702, 0.3373, 0.5958], ["Ga", 0.3313, 0.6685, 0.5941], ["Ga", 0.3343, 0.1663, 0.5945], ["Ga", 0.5073, 0.5083, 0.5944], ["Ga", 0.6683, 0.8356, 0.5954], ["Ga", 0.5007, 0.0003, 0.594], ["Ga", 0.6649, 0.3292, 0.5969], ["Ga", 0.8354, 0.6699, 0.5942], ["Ga", 0.8376, 0.1705, 0.5967], ["N", 0.1652, 0.6703, 0.5816], ["N", 0.3331, 0.0001, 0.5817], ["N", 0.1693, 0.1703, 0.5821], ["N", 0.3372, 0.5035, 0.5819], ["N", 0.5014, 0.8336, 0.5816], ["N", 0.5029, 0.337, 0.5823], ["N", 0.6705, 0.672, 0.5811], ["N", 0.8343, 0.0028, 0.5829], ["N", 0.6693, 0.1665, 0.5818], ["N", 0.8318, 0.4988, 0.5828], ["N", 0.0001, 0.8397, 0.5821], ["N", 0.0046, 0.3398, 0.5826], ["Ga", 0.1659, 0.6671, 0.5405], ["Ga", 0.3328, 0.9995, 0.5405], ["Ga", 0.1665, 0.1668, 0.5409], ["Ga", 0.3335, 0.5, 0.5406], ["Ga", 0.5006, 0.8334, 0.5404], ["Ga", 0.5009, 0.3338, 0.5408], ["Ga", 0.6673, 0.6677, 0.5401], ["Ga", 0.8339, 0.0006, 0.5413], ["Ga", 0.6676, 0.1669, 0.5407], ["Ga", 0.833, 0.4993, 0.5411], ["Ga", 0.0004, 0.8351, 0.541], ["Ga", 0.0008, 0.3344, 0.5411], ["N", 0.0, 0.5, 0.527], ["N", 0.1667, 0.8333, 0.527], ["N", 0.0, 0.0, 0.527], ["N", 0.1667, 0.3333, 0.527], ["N", 0.3333, 0.6667, 0.527], ["N", 0.3333, 0.1667, 0.527], ["N", 0.5, 0.5, 0.527], ["N", 0.6667, 0.8333, 0.527], ["N", 0.5, 0.0, 0.527], ["N", 0.6667, 0.3333, 0.527], ["N", 0.8333, 0.6667, 0.527], ["N", 0.8333, 0.1667, 0.527], ["Ga", 0.0, 0.5, 0.4854], ["Ga", 0.1667, 0.8333, 0.4854], ["Ga", 0.0, 0.0, 0.4854], ["Ga", 0.1667, 0.3333, 0.4854], ["Ga", 0.3333, 0.6667, 0.4854], ["Ga", 0.3333, 0.1667, 0.4854], ["Ga", 0.5, 0.5, 0.4854], ["Ga", 0.6667, 0.8333, 0.4854], ["Ga", 0.5, 0.0, 0.4854], ["Ga", 0.6667, 0.3333, 0.4854], ["Ga", 0.8333, 0.6667, 0.4854], ["Ga", 0.8333, 0.1667, 0.4854], ["N", 0.1667, 0.6667, 0.4718], ["N", 0.3333, 1.0, 0.4718], ["N", 0.1667, 0.1667, 0.4718], ["N", 0.3333, 0.5, 0.4718], ["N", 0.5, 0.8333, 0.4718], ["N", 0.5, 0.3333, 0.4718], ["N", 0.6667, 0.6667, 0.4718], ["N", 0.8333, 1.0, 0.4718], ["N", 0.6667, 0.1667, 0.4718], ["N", 0.8333, 0.5, 0.4718], ["N", 0.0, 0.8333, 0.4718], ["N", 1.0, 0.3333, 0.4718], ["Ga", 0.1667, 0.6667, 0.4303], ["Ga", 0.3333, 1.0, 0.4303], ["Ga", 0.1667, 0.1667, 0.4303], ["Ga", 0.3333, 0.5, 0.4303], ["Ga", 0.5, 0.8333, 0.4303], ["Ga", 0.5, 0.3333, 0.4303], ["Ga", 0.6667, 0.6667, 0.4303], ["Ga", 0.8333, 1.0, 0.4303], ["Ga", 0.6667, 0.1667, 0.4303], ["Ga", 0.8333, 0.5, 0.4303], ["Ga", 0.0, 0.8333, 0.4303], ["Ga", 1.0, 0.3333, 0.4303], ["N", 0.0, 0.5, 0.4167], ["N", 0.1667, 0.8333, 0.4167], ["N", 0.0, 0.0, 0.4167], ["N", 0.1667, 0.3333, 0.4167], ["N", 0.3333, 0.6667, 0.4167], ["N", 0.3333, 0.1667, 0.4167], ["N", 0.5, 0.5, 0.4167], ["N", 0.6667, 0.8333, 0.4167], ["N", 0.5, 0.0, 0.4167], ["N", 0.6667, 0.3333, 0.4167], ["N", 0.8333, 0.6667, 0.4167], ["N", 0.8333, 0.1667, 0.4167], ["Ga", 0.0, 0.5, 0.3751], ["Ga", 0.1667, 0.8333, 0.3751], ["Ga", 0.0, 0.0, 0.3751], ["Ga", 0.1667, 0.3333, 0.3751], ["Ga", 0.3333, 0.6667, 0.3751], ["Ga", 0.3333, 0.1667, 0.3751], ["Ga", 0.5, 0.5, 0.3751], ["Ga", 0.6667, 0.8333, 0.3751], ["Ga", 0.5, 0.0, 0.3751], ["Ga", 0.6667, 0.3333, 0.3751], ["Ga", 0.8333, 0.6667, 0.3751], ["Ga", 0.8333, 0.1667, 0.3751], ["N", 0.1667, 0.6667, 0.3616], ["N", 0.3333, 1.0, 0.3616], ["N", 0.1667, 0.1667, 0.3616], ["N", 0.3333, 0.5, 0.3616], ["N", 0.5, 0.8333, 0.3616], ["N", 0.5, 0.3333, 0.3616], ["N", 0.6667, 0.6667, 0.3616], ["N", 0.8333, 1.0, 0.3616], ["N", 0.6667, 0.1667, 0.3616], ["N", 0.8333, 0.5, 0.3616], ["N", 0.0, 0.8333, 0.3616], ["N", 1.0, 0.3333, 0.3616], ["H", 0.3333, 1.0, 0.3399], ["H", 0.1667, 0.1667, 0.3399], ["H", 0.3333, 0.5, 0.3399], ["H", 0.5, 0.8333, 0.3399], ["H", 0.6667, 0.6667, 0.3399], ["H", 0.6667, 0.1667, 0.3399], ["H", 0.8333, 0.5, 0.3399], ["H", 0.0, 0.8333, 0.3399], ["H", 1.0, 0.3333, 0.3399], ["Ga", 0.0001, 0.4983, 0.9986], ["Ga", 0.1645, 0.8293, 0.0005], ["Ga", 0.0015, 0.002, 0.0007], ["Ga", 0.1664, 0.332, 0.0014], ["Ga", 0.329, 0.66, 0.0014], ["Ga", 0.3313, 0.1619, 0.0022], ["Ga", 0.4976, 0.4965, 0.0011], ["Ga", 0.6674, 0.8323, 0.0014], ["Ga", 0.4978, 0.9963, 0.0002], ["Ga", 0.662, 0.3262, 0.998], ["Ga", 0.8324, 0.6664, 0.9985], ["Ga", 0.8321, 0.1664, 0.0], ["N", 0.1632, 0.6618, 0.0142], ["N", 0.3311, 0.995, 0.0143], ["N", 0.1672, 0.1667, 0.0147], ["N", 0.3325, 0.4967, 0.0147], ["N", 0.4982, 0.8292, 0.0133], ["N", 0.5002, 0.3301, 0.0135], ["N", 0.6673, 0.6649, 0.0137], ["N", 0.8334, 0.0007, 0.0139], ["N", 0.6645, 0.1634, 0.0136], ["N", 0.8306, 0.4966, 0.0114], ["N", 0.9974, 0.8325, 0.0132], ["N", 0.9991, 0.333, 0.0133], ["Ga", 0.1657, 0.6657, 0.0552], ["Ga", 0.333, 0.9989, 0.0554], ["Ga", 0.1667, 0.1668, 0.0557], ["Ga", 0.3334, 0.4997, 0.0556], ["Ga", 0.4997, 0.833, 0.0551], ["Ga", 0.5008, 0.3331, 0.055], ["Ga", 0.6674, 0.6666, 0.0551], ["Ga", 0.8336, 0.0006, 0.0552], ["Ga", 0.6664, 0.1665, 0.0549], ["Ga", 0.8329, 0.4995, 0.054], ["Ga", 0.9993, 0.833, 0.0548], ["Ga", 0.9998, 0.3337, 0.0549], ["N", 0.0, 0.5, 0.0687], ["N", 0.1667, 0.8333, 0.0687], ["N", 0.0, 0.0, 0.0687], ["N", 0.1667, 0.3333, 0.0687], ["N", 0.3333, 0.6667, 0.0687], ["N", 0.3333, 0.1667, 0.0687], ["N", 0.5, 0.5, 0.0687], ["N", 0.6667, 0.8333, 0.0687], ["N", 0.5, 0.0, 0.0687], ["N", 0.6667, 0.3333, 0.0687], ["N", 0.8333, 0.6667, 0.0687], ["N", 0.8333, 0.1667, 0.0687], ["Ga", 0.0, 0.5, 0.1103], ["Ga", 0.1667, 0.8333, 0.1103], ["Ga", 0.0, 0.0, 0.1103], ["Ga", 0.1667, 0.3333, 0.1103], ["Ga", 0.3333, 0.6667, 0.1103], ["Ga", 0.3333, 0.1667, 0.1103], ["Ga", 0.5, 0.5, 0.1103], ["Ga", 0.6667, 0.8333, 0.1103], ["Ga", 0.5, 0.0, 0.1103], ["Ga", 0.6667, 0.3333, 0.1103], ["Ga", 0.8333, 0.6667, 0.1103], ["Ga", 0.8333, 0.1667, 0.1103], ["N", 0.1667, 0.6667, 0.1239], ["N", 0.3333, 1.0, 0.1239], ["N", 0.1667, 0.1667, 0.1239], ["N", 0.3333, 0.5, 0.1239], ["N", 0.5, 0.8333, 0.1239], ["N", 0.5, 0.3333, 0.1239], ["N", 0.6667, 0.6667, 0.1239], ["N", 0.8333, 1.0, 0.1239], ["N", 0.6667, 0.1667, 0.1239], ["N", 0.8333, 0.5, 0.1239], ["N", 0.0, 0.8333, 0.1239], ["N", 1.0, 0.3333, 0.1239], ["Ga", 0.1667, 0.6667, 0.1654], ["Ga", 0.3333, 1.0, 0.1654], ["Ga", 0.1667, 0.1667, 0.1654], ["Ga", 0.3333, 0.5, 0.1654], ["Ga", 0.5, 0.8333, 0.1654], ["Ga", 0.5, 0.3333, 0.1654], ["Ga", 0.6667, 0.6667, 0.1654], ["Ga", 0.8333, 1.0, 0.1654], ["Ga", 0.6667, 0.1667, 0.1654], ["Ga", 0.8333, 0.5, 0.1654], ["Ga", 0.0, 0.8333, 0.1654], ["Ga", 1.0, 0.3333, 0.1654], ["N", 0.0, 0.5, 0.179], ["N", 0.1667, 0.8333, 0.179], ["N", 0.0, 0.0, 0.179], ["N", 0.1667, 0.3333, 0.179], ["N", 0.3333, 0.6667, 0.179], ["N", 0.3333, 0.1667, 0.179], ["N", 0.5, 0.5, 0.179], ["N", 0.6667, 0.8333, 0.179], ["N", 0.5, 0.0, 0.179], ["N", 0.6667, 0.3333, 0.179], ["N", 0.8333, 0.6667, 0.179], ["N", 0.8333, 0.1667, 0.179], ["Ga", 0.0, 0.5, 0.2206], ["Ga", 0.1667, 0.8333, 0.2206], ["Ga", 0.0, 0.0, 0.2206], ["Ga", 0.1667, 0.3333, 0.2206], ["Ga", 0.3333, 0.6667, 0.2206], ["Ga", 0.3333, 0.1667, 0.2206], ["Ga", 0.5, 0.5, 0.2206], ["Ga", 0.6667, 0.8333, 0.2206], ["Ga", 0.5, 0.0, 0.2206], ["Ga", 0.6667, 0.3333, 0.2206], ["Ga", 0.8333, 0.6667, 0.2206], ["Ga", 0.8333, 0.1667, 0.2206], ["N", 0.1667, 0.6667, 0.2342], ["N", 0.3333, 1.0, 0.2342], ["N", 0.1667, 0.1667, 0.2342], ["N", 0.3333, 0.5, 0.2342], ["N", 0.5, 0.8333, 0.2342], ["N", 0.5, 0.3333, 0.2342], ["N", 0.6667, 0.6667, 0.2342], ["N", 0.8333, 1.0, 0.2342], ["N", 0.6667, 0.1667, 0.2342], ["N", 0.8333, 0.5, 0.2342], ["N", 0.0, 0.8333, 0.2342], ["N", 1.0, 0.3333, 0.2342], ["H", 0.3333, 1.0, 0.2558], ["H", 0.1667, 0.1667, 0.2558], ["H", 0.3333, 0.5, 0.2558], ["H", 0.5, 0.8333, 0.2558], ["H", 0.6667, 0.6667, 0.2558], ["H", 0.6667, 0.1667, 0.2558], ["H", 0.8333, 0.5, 0.2558], ["H", 0.0, 0.8333, 0.2558], ["H", 1.0, 0.3333, 0.2558], ["Zr", 0.4837, 0.1158, 0.6627], ["O", 0.3553, 0.1773, 0.6338], ["O", 0.8666, 0.5048, 0.8446], ["O", 0.6035, 0.8928, 0.8645], ["Zr", 0.1057, 0.9033, 0.7697], ["O", 0.9322, 0.7065, 0.7926], ["O", 0.9199, 0.8258, 0.7453], ["O", 0.8305, 0.1667, 0.9607], ["O", 0.6254, 0.2089, 0.9057], ["O", 0.6385, 0.1994, 0.8391], ["O", 0.4411, 0.1663, 0.7947], ["Sc", 0.4862, 0.8171, 0.6548], ["O", 0.7637, 0.2926, 0.7894], ["O", 0.3535, 0.2088, 0.9107], ["Zr", 0.4614, 0.1326, 0.9344], ["O", 0.0249, 0.0812, 0.9101], ["Sc", 0.7664, 0.6402, 0.7656], ["O", 0.011, 0.0483, 0.6356], ["Zr", 0.3724, 0.35, 0.6528], ["O", 0.4779, 0.9834, 0.9613], ["O", 0.1971, 0.3531, 0.6353], ["O", 0.0601, 0.5044, 0.8123], ["O", 0.0757, 0.8306, 0.8534], ["Sc", 0.3064, 0.8374, 0.7086], ["O", 0.0587, 0.8225, 0.9056], ["Zr", 0.9995, 0.6708, 0.9355], ["O", 0.5475, 0.3631, 0.8593], ["O", 0.8239, 0.505, 0.6793], ["O", 0.2589, 0.3774, 0.8044], ["O", 0.1393, 0.7959, 0.9628], ["Zr", 0.4917, 0.6524, 0.7187], ["O", 0.1453, 0.6907, 0.6852], ["Zr", 0.3753, 0.8228, 0.7766], ["O", 0.4989, 0.9519, 0.6867], ["Zr", 0.9983, 0.2207, 0.8833], ["Zr", 0.8765, 0.9264, 0.7127], ["O", 0.321, 0.1488, 0.963], ["O", 0.9993, 0.5244, 0.6365], ["O", 0.211, 0.8166, 0.7994], ["Zr", 0.8426, 0.3415, 0.6593], ["O", 0.8263, 0.6698, 0.6332], ["O", 0.8441, 0.0816, 0.6884], ["O", 0.6739, 0.2262, 0.6883], ["Zr", 0.0271, 0.1801, 0.6654], ["O", 0.1957, 0.6709, 0.9146], ["O", 0.5849, 0.4628, 0.7866], ["Zr", 0.5864, 0.716, 0.8773], ["O", 0.3849, 0.9482, 0.911], ["O", 0.4701, 0.2822, 0.6801], ["O", 0.3602, 0.4713, 0.7399], ["Zr", 0.6503, 0.4073, 0.704], ["O", 0.9948, 0.3642, 0.9115], ["Sc", 0.3957, 0.8055, 0.9363], ["O", 0.3076, 0.638, 0.9625], ["O", 0.1101, 0.3471, 0.851], ["Zr", 0.8398, 0.0019, 0.9379], ["O", 0.0216, 0.3673, 0.6779], ["Zr", 0.7468, 0.0968, 0.7758], ["Zr", 0.2782, 0.1623, 0.7117], ["Zr", 0.5931, 0.29, 0.7679], ["O", 0.2502, 0.8648, 0.7473], ["O", 0.9198, 0.1815, 0.805], ["O", 0.225, 0.3595, 0.9078], ["O", 0.8384, 0.2125, 0.8613], ["Zr", 0.196, 0.1938, 0.9368], ["O", 0.3961, 0.0038, 0.8588], ["Zr", 0.4385, 0.1776, 0.836], ["O", 0.3678, 0.6485, 0.7959], ["O", 0.7887, 0.0103, 0.7426], ["O", 0.2422, 0.2975, 0.6857], ["O", 0.1006, 0.0231, 0.8018], ["Zr", 0.6403, 0.6497, 0.9382], ["O", 0.1867, 0.0791, 0.7474], ["Zr", 0.1045, 0.1796, 0.8202], ["O", 0.6449, 0.2869, 0.9588], ["Zr", 0.629, 0.0813, 0.8721], ["O", 0.2793, 0.2166, 0.8486], ["O", 0.7867, 0.8328, 0.9097], ["O", 0.5266, 0.5244, 0.6345], ["O", 0.5052, 0.507, 0.9625], ["O", 0.0612, 0.0585, 0.6971], ["O", 0.8676, 0.2036, 0.635], ["Sc", 0.68, 0.0577, 0.7102], ["O", 0.6049, 0.6763, 0.7567], ["Sc", 0.3873, 0.3674, 0.8789], ["O", 0.4131, 0.5582, 0.8584], ["O", 0.7885, 0.1037, 0.9083], ["Sc", 0.1842, 0.5487, 0.6637], ["O", 0.6494, 0.1509, 0.7453], ["O", 0.9813, 0.0548, 0.8561], ["O", 0.31, 0.0174, 0.6917], ["Zr", 0.04, 0.6774, 0.8229], ["O", 0.6494, 0.8146, 0.6354], ["O", 0.4877, 0.9828, 0.633], ["Zr", 0.6968, 0.6918, 0.661], ["O", 0.8837, 0.7834, 0.6829], ["O", 0.6868, 0.8381, 0.9619], ["Sc", 0.733, 0.5061, 0.8747], ["Zr", 0.8044, 0.3023, 0.9303], ["O", 0.7715, 0.7113, 0.8624], ["O", 0.1738, 0.3367, 0.9618], ["Zr", 0.2453, 0.5324, 0.8308], ["Zr", 0.8678, 0.3314, 0.8258], ["O", 0.6579, 0.2897, 0.6353], ["O", 0.3212, 0.6738, 0.6327], ["O", 0.013, 0.0382, 0.962], ["O", 0.133, 0.8287, 0.6341], ["O", 0.8375, 0.4965, 0.9117], ["Zr", 0.2322, 0.8325, 0.8792], ["O", 0.5636, 0.9561, 0.7908], ["O", 0.9957, 0.4879, 0.958], ["O", 0.4788, 0.271, 0.7332], ["O", 0.583, 0.5462, 0.6929], ["O", 0.3742, 0.6514, 0.6846], ["Zr", 0.4302, 0.5067, 0.778], ["Zr", 0.9466, 0.8816, 0.8775], ["O", 0.504, 0.7215, 0.9165], ["O", 0.7404, 0.4772, 0.7422], ["O", 0.5863, 0.5406, 0.9011], ["O", 0.217, 0.6846, 0.8528], ["Zr", 0.1737, 0.4857, 0.9333], ["Zr", 0.9962, 0.7048, 0.6612], ["O", 0.6642, 0.8115, 0.6955], ["O", 0.4259, 0.7823, 0.7369], ["O", 0.8279, 0.6667, 0.9581]]}, "definitions": "The barrier for holes is the channel's valence edge less the insulator's, and that for electrons is the insulator's conduction edge less the channel's. By our own rule, the glass's valence edge passes over one filled level for every 20 anions, which in oxides usually puts it 0.2 to 0.7 eV under the highest, and with nitrogen can put it further. Its conduction edge passes over up to as many empty levels that are spread over fewer than ten atoms.", "run_times": ["r²SCAN and HSE06 on the channel's crystal (4 atoms): 11 s on 16 vCPUs (Intel Xeon).", "melt, quench and vibrations of the glass with PET-MAD, 6 runs (87 atoms): 1,671 to 1,768 s each on 4 vCPUs (AMD EPYC).", "r²SCAN relaxation of the glass in the DFT code, 6 runs (87 atoms): 64 to 250 s each on 16 vCPUs (AMD EPYC, Intel Xeon).", "levels of the glass in the DFT code, once with HSE06 and twice with dielectric-dependent PBE0, 6 runs (87 atoms): 143 to 413 s each on 16 vCPUs (AMD EPYC).", "melt and quench of the insulator on the channel with PET-MAD, 10 runs (293 atoms): 1,085 to 1,841 s each on 16 vCPUs (AMD EPYC, Intel Xeon).", "r²SCAN relaxation of the stack in the DFT code, 10 runs (383 atoms): 348 to 1,406 s each on 16 vCPUs (AMD EPYC, Intel Xeon)."]}